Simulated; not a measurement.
{"formula": "Np2N3", "space_group": "Ia-3", "property": "band gap", "method": {"name": "HSE06, without phonons or spin–orbit coupling", "program": "dft", "known_error": "In our tests HSE06 and r²SCAN disagreed on which magnets are half-metals, as on Co₂MnSi and Co₂FeSi, and we have no test of one spin's gap against measurement."}, "notes": ["HSE06 exaggerates a metal's splitting of the spins, and can make a half-metal of one that really has no such gap, or no moments.", "The calculation keeps the crystal's symmetry, so it could miss a gap that needs orbitals or charges to order, or atoms to pair.", "The remaining notes are on the crystal's structure and ground state.", "A partly filled 5f shell has several states in r²SCAN, and a calculation can end in one that is up to 0.1 eV per atom above the lowest, with another gap and another ranking of the magnetic orders. In our tests, r²SCAN's volumes for metals with moments on uranium, plutonium or americium ran from 6% too small to 15% too large.", "The ground state's moments on neptunium are the spins alone, without the orbital moments that spin–orbit coupling brings. The real moments on neptunium, and their order, may be quite different, and in many such metals they vanish.", "DFT can miss strong correlation in the 5f bands of neptunium, so the real states at the Fermi level may be quite different.", "r²SCAN can give a metal moments that are too large, or that the real one lacks, and can choose the wrong order."], "structure": {"cell": {"a": 10.697}, "sites": [["Np", "8a", 0, 0, 0], ["Np", "24d", 0.2773, 0, 0.25], ["N", "48e", 0.0993, 0.1312, 0.6323]], "relaxed_in": "r²SCAN", "starting_structure": "a measured one from the Crystallography Open Database"}, "values": {"band_gap_eV": 0.0, "gap_of_one_spin_eV": 3.38}, "ground_state": {"method": "r²SCAN", "program": "dft", "energy_above_hull_meV_per_atom": 0, "band_gap_eV": 0.0, "band_gap_with_spin_orbit_eV": 0.0, "magnetic_order": "ferromagnetic"}, "notes_on_the_results": {"notes": ["It is a half-metal in HSE06: the minority spin has a gap of 3.38 eV, with the Fermi level about 1.5 eV above the gap's lower edge.", "In r²SCAN it is a half-metal too.", "The remaining notes are on the crystal's structure and ground state.", "Spin–orbit coupling takes the ground state's density of states at the Fermi level from 0.31 to 0.38 per eV per atom."]}, "run_times": {"this_property": ["HSE06 single point with band energies, 2 runs (40 atoms, 3×3×3 k-mesh, bands at 6 k-points, spin-polarised): 17 to 23 min each on 32 vCPUs (AMD EPYC).", "PBEsol+U single point, 3 runs (40 atoms, 2×2×2 k-mesh, spin-polarised): 62 s to 3.6 min each on 4 vCPUs, summing to 6.8 min.", "PBEsol+U single point, 4 runs (40 atoms, 2×2×2 k-mesh, spin-polarised): 5.0 to 6.2 min each on 16 vCPUs (AMD EPYC), summing to 23 min.", "PBEsol+U search for the lowest filling of the orbitals (40 atoms, 2×2×2 k-mesh, spin-polarised, light settings): 5.3 min on 4 vCPUs (Intel Xeon).", "PBEsol+U single point, with its SCF unconverged, 8 runs (40 atoms, 2×2×2 k-mesh, spin-polarised): 4.4 to 20 min each on 4 vCPUs, summing to 67 min.", "HSE06 single point with band energies, with its SCF unconverged, 4 runs (40 atoms, 3×3×3 k-mesh, bands at 6 k-points, spin-polarised): 8.0 to 16 min each on 32 vCPUs, summing to 50 min.", "Together these used 59 vCPU-hours."]}}